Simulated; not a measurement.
{"formula": "Ba4O3", "space_group": "R-3m", "property": "orbital make-up of the electronic states", "method": {"name": "r²SCAN+rVV10, with Löwdin's projections of the states", "program": "our DFT code", "known_error": "In our tests on 61 crystals, our DFT code and VASP agreed within 0.05 eV on a centre and 1 point on a share nine times in ten, but another choice of orbitals often changes a share by 10 to 60% of itself, and typically moves a centre by 0.1 eV, or by 0.3 for an early metal's d and 0.7 for a metal's p."}, "notes": ["Our DFT code projects the states on free atoms' orbitals, made orthogonal by Löwdin's method, and our own script averages over energy, so counts and shares are approximate.", "A shell's centre is the mean energy of the middle 80% of its filled states, over all its element's atoms, and its marks are the means around their 10% and 90% points. Its count includes its share of the bonds, so a formally empty shell has one too.", "What a shell has below the lowest energy that is counted, as in the 2s bands of N, O and F, is left out, so its count can be short.", "Energies are from the Fermi level, and states are counted down to −12 eV, or −17 for Ba 5p. A shell may have gaps between its marks, so its centre is a mean and needn't be a level. Weight in a distant band can pull a mark far out, and the centre too.", "Densities of states are of both spins, and are converged to about 5%, except beside narrow peaks and in dips. Those at the Fermi level are averaged over about 0.1 eV, so beside a steep edge they take in its tail.", "The rest of the states lies in shells that aren't named, such as most elements' outer s, or in no orbital, as between the atoms. Most metals' empty p shells aren't projected on, so their neighbours' counts and shares take in part of that weight.", "The empty d shell of Ba is projected on for the shares, and not for the counts.", "The d shell of Ba is wide enough to take in part of the neighbours' states, so its weight at the Fermi level can be too high.", "These states are calculated without spin–orbit coupling, which would split Ba 5p."], "structure": {"cell": {"a": 3.923, "c": 40.604}, "sites": [["Ba", "6c", 0, 0, 0.1139], ["Ba", "6c", 0, 0, 0.3712], ["O", "3a", 0, 0, 0], ["O", "6c", 0, 0, 0.252]], "relaxed_in": "r²SCAN+rVV10", "starting_structure": "a calculated one from the Alexandria database"}, "values": {"filled_shells": {"Ba 5p": {"electrons_per_atom": 5.8, "centre_eV": -14.21, "lower_mark_eV": -14.9, "upper_mark_eV": -13.8}, "O 2p": {"electrons_per_atom": 5.3, "centre_eV": -4.18, "lower_mark_eV": -4.6, "upper_mark_eV": -3.6}}, "states_at_the_fermi_level_per_eV_per_atom": 0.4, "mean_states_per_eV_per_atom_in_ranges_from_the_fermi_level": {"−1.5 to 0 eV": 0.19, "−0.3 to 0 eV": 0.29, "0 to 0.3 eV": 0.4, "0 to 1.5 eV": 0.65}, "shares_at_the_fermi_level_percent": {"Ba 5d": 82, "O 2p": 4, "the rest": 14}, "states_at_the_fermi_level_per_eV_per_atom_of_its_element": {"Ba 5d": 0.56, "O 2p": 0.038}}, "ground_state": {"method": "r²SCAN+rVV10", "program": "our DFT code", "energy_above_hull_meV_per_atom": 44, "magnetic_order": "none"}, "notes_on_the_results": {"notes": ["Within 1.5 eV of the Fermi level the density of states, per eV and atom and averaged over about 0.1 eV, is highest (0.99) at +0.70 eV. It stays above half of that from +0.33 to +1.23 eV. Within 1.5 eV of the Fermi level it is lowest (0.066) at the lower end of that range."]}, "run_times": {"this_property": ["Our DFT code, r²SCAN+rVV10 single point with density of states, 2 runs (7 atoms, 11×11×11 k-mesh, 19×19×19 k-mesh for the density of states): 32 to 33 s each on 16 vCPUs (AMD EPYC).", "Of these, the runs added for the analysis of the shells (methods run: r²SCAN+rVV10) used 8.8 vCPU-minutes.", "Of these, the runs added for the analysis of the Fermi level (methods run: r²SCAN+rVV10) used 8.5 vCPU-minutes.", "A calculation may also rest on runs that weren't added for it."]}}